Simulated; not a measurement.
{"formula": "Na4YPu3S8", "space_group": "R-3m", "property": "Bader charges", "method": {"name": "r²SCAN, with Bader's analysis of the density", "program": "our DFT code", "known_error": "In our tests on over 100 crystals, our DFT code's and VASP's mean charges of an element differed by 0.01 e in the median, and by about 0.3 e at most, in perchlorates, where our DFT code's match a calculation with all the electrons."}, "notes": ["A Bader charge is not an oxidation state: in a salt it's usually smaller, and in an alloy it also counts how the atoms share the space.", "Our own script averages the atoms' charges, and gives any maximum of the density on a bond between two like atoms of a non-metal or metalloid to those atoms.", "The values leave out spin–orbit coupling.", "The remaining notes are on the crystal's structure and ground state.", "A partly filled 5f shell has several states in r²SCAN, and a calculation can end in one that is up to 0.1 eV per atom above the lowest, with another gap and another ranking of the magnetic orders.", "r²SCAN puts the filled 5f levels of plutonium too high and the empty ones too low, so the real gap may be much wider than r²SCAN's.", "With spin–orbit coupling a gap in r²SCAN is usually too narrow, so it needn't be nearer the real one than the gap without.", "r²SCAN can choose the wrong magnetic order, or give one to a crystal that really has none."], "caution": "The crystal's structure or ground state is in some doubt; see the notes after the results.", "values": {"mean_charges_e": {"Na": 0.87, "Y": 2.03, "Pu": 1.81, "S": -1.37}, "mean_basin_volumes_Å3": {"Na": 9.5, "Y": 14.6, "Pu": 20.4, "S": 32.9}}, "structure": {"cell": {"a": 8.119, "c": 19.796}, "sites": [["Na", "3a", 0, 0, 0], ["Na", "9e", 0.5, 0, 0], ["Y", "3b", 0, 0, 0.5], ["Pu", "9d", 0.5, 0, 0.5], ["S", "6c", 0, 0, 0.2441], ["S", "18h", 0.1644, 0.8356, 0.5765]], "relaxed_in": "r²SCAN", "starting_structure": "a calculated one from the Alexandria database"}, "ground_state": {"method": "r²SCAN", "program": "our DFT code", "energy_above_hull_meV_per_atom": 0, "magnetic_order": "ferromagnetic", "kind_of_order_is_decided_in_this_method": false}, "notes_on_the_results": {"notes": ["The remaining notes are on the crystal's structure and ground state.", "The ground state's moments on plutonium are the spins alone, without the orbital moments that spin–orbit coupling brings. The real moments on plutonium, and their order, may be quite different, or they may vanish.", "The magnetic order is undecided, since the lowest states are too close to rank with confidence."]}, "run_times": {"this_property": ["Our DFT code, r²SCAN single point with Bader charges (16 atoms, 128 k-points, spin-polarised): 37 s on 16 vCPUs (Intel Xeon)."]}}